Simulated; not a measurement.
{"formula": "MnGa2S4", "space_group": "C2/c", "property": "band gap and magnetic moments under pressure", "method": {"name": "r²SCAN, from cells of slightly less and more volume with the shape and atoms relaxed, at 0 K", "program": "dft", "known_error": "In our tests of r²SCAN on nine mostly stiff crystals without moments, the gap's dE/d ln V was on average 1.0 eV from the measured one and its dE/dP 7 meV per GPa, though a soft crystal's error per GPa can be many times that, and those tests say nothing of a magnet's slopes."}, "notes": ["The remaining notes are on the crystal's structure and ground state.", "A real form can lie above another if it is made at high pressure or temperature. DFT can also misrank two forms, as r²SCAN puts rutile above anatase, and hcp Co above bcc.", "r²SCAN can choose the wrong magnetic order, or give one to a crystal that really has none."], "caution": "The crystal's structure or ground state is in some doubt; see the notes after the results.", "structure": {"cell": {"a": 12.857, "b": 22.582, "c": 6.398, "beta": 108.42}, "sites": [["Mn", "4e", 0, 0.0442, 0.25], ["Mn", "4e", 0, 0.2184, 0.25], ["Mn", "4e", 0, 0.8703, 0.25], ["Ga", "8f", 0.186, 0.2992, 0.8545], ["Ga", "8f", 0.2101, 0.3744, 0.3834], ["Ga", "8f", 0.2145, 0.4596, 0.8849], ["S", "8f", 0.106, 0.0441, 0.9803], ["S", "8f", 0.1077, 0.1325, 0.4813], ["S", "8f", 0.117, 0.3014, 0.4882], ["S", "8f", 0.1293, 0.3819, 1.0024], ["S", "8f", 0.1278, 0.2165, 0.9965], ["S", "8f", 0.138, 0.4592, 0.5021]], "relaxed_in": "r²SCAN", "starting_structure": "a measured one from the Crystallography Open Database"}, "values": {"gap_slope_with_pressure_meV_per_GPa": 29.1, "gap_slope_with_log_volume_eV": -1.26, "least_direct_gap_slope_with_log_volume_eV": -1.08, "log_moment_slope_with_log_volume": 0.11, "hydrostatic_bulk_modulus_GPa": 43.4}, "ground_state": {"method": "r²SCAN", "program": "dft", "energy_above_hull_meV_per_atom": 14, "band_gap_eV": 1.65, "magnetic_order": "antiferromagnetic"}, "notes_on_the_results": {"notes": ["With 2% less and more volume (steps of 0.02 in ln V), and the shape and atoms relaxed, in the same magnetic order, the pressure changes by +0.93 and −0.80 GPa, which is a bulk modulus of 43.4 GPa. Each 1% of volume changes a by 0.52%, b by 0.23% and c by 0.19%, and the angles too.", "The r²SCAN gap changes by +25 meV when squeezed and by −26 meV when stretched, so dE/d ln V is −1.26 eV and dE/dP is 29.1 meV per GPa.", "The least direct gap changes by +22 meV when squeezed and by −21 meV when stretched, so its dE/d ln V is −1.08 eV and its dE/dP is 24.8 meV per GPa.", "The integral of the spin density's size, which is 0.69 μB per atom, changes by −0.24% when squeezed and by +0.22% when stretched, so d ln m/d ln V is 0.11.", "The remaining notes are on the crystal's structure and ground state.", "The crystal lies 14 meV per atom above another structure of this formula, one from the Materials Project in space group I-4.", "Without a U, the gap in r²SCAN of a compound with moments on an open d shell can be several times too narrow."]}, "run_times": {"this_property": ["r²SCAN relaxation in a fixed cell, 7 runs (84 atoms, 24 k-points, spin-polarised): from 2.6 min (3 steps) to 4.3 min (5 steps) on 16 vCPUs (AMD EPYC), summing to 24 min.", "r²SCAN single point with band energies, 3 runs (84 atoms, 24 k-points, bands at 25 k-points, spin-polarised): 2.2 to 3.2 min each on 16 vCPUs (AMD EPYC), summing to 7.9 min.", "Together these used 8.5 vCPU-hours."]}}